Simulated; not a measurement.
{"fragment": "AlHI2", "formula": "AlHI2", "face": "η₂-CuAl(001)", "about": "Part of a network of reactions for the thermal atomic layer deposition of CuAl on itself. The slab was cut from the crystal at rev-vdW-DF2's lattice (a = 12.064, b = 4.085, c = 6.914 Å), and is 11.3 Å thick, with its lowest 70% of atoms held and Al and Cu outermost. That cell is monoclinic, with β = 124.9°. In rev-vdW-DF2 it had the lowest surface energy of 43 endings of 6 low-index faces that aren't polar, each in its smallest cell, at chemical potentials midway between those of the film's equilibria with its two neighbouring solids. In rev-vdW-DF2's tests of this slab with Cl, CO and an adatom, a finer k-mesh than the energies' moved an energy of adsorption by up to 0.02 eV (1.6%), a wider cell (where the site was the same) by 0.01 eV (1.1%), and more held layers by 0.05 eV (3.6%), where the percentages are of those energies' mean size. The film is taken to be this form of the crystal, though it may grow in another, or be amorphous.", "method": "Plane-wave PAW DFT. rev-vdW-DF2 made the structures and vibrations, from starts that learned potentials proposed, and r²SCAN+rVV10, optB88-vdW and RPBE are single points on those structures. optB88-vdW is close kin to rev-vdW-DF2, so their agreement shows little, and RPBE has no dispersion, so it binds large fragments too weakly. A star marks what is adsorbed. Each fragment is alone in its cell on a clean face, where a film that grows is crowded and rough. Energies are electronic, with no zero-point energy unless they say so. The slab is Al60Cu55, with its lowest 80 atoms held, in a cell of 1.23 nm² by 27.5 Å, with a dipole correction. Its k-mesh is 2×2 shifted for structures and 3×3 shifted for energies, which are extrapolated from a Gaussian smearing of 0.2 eV. Each energy had a search for lower electronic states. rev-vdW-DF2's also tested for a magnet, and the other methods have spin only where it found one. Free molecules and solids were relaxed in rev-vdW-DF2 too, in cells and meshes of their own, and each method has one cutoff for them and the slab. Atoms count as bonded within 1.22 times the sum of their covalent radii plus 0.1 Å, and hollows of different stacking aren't told apart. Wavenumbers are with the slab held still, so by the reduced mass the stretch of a bond to one of its atoms is too low, by up to about half where that atom is much the lighter.", "search": "The learned potential PET-MAD relaxed 112 starts, which were made by docking it at random sites. It then tried 64 changes to the lowest. Another learned potential relaxed 144 more starts. DFT relaxed 5 of the proposed structures.", "known_errors": ["Against 9 binding energies of H, O and small molecules on Ru, Rh and Ir, derived from measurements, the mean absolute error was 0.33 eV (29% of the mean size) in rev-vdW-DF2, 0.49 (43%) in r²SCAN+rVV10, 0.33 (29%) in optB88-vdW and 0.29 (25%) in RPBE. In rev-vdW-DF2, all of them were too strong. RPBE's error is mostly that of NH₃ and two alkanes, which it binds too weakly or not at all. In rev-vdW-DF2, 7 differences between them of over 0.2 eV (0.61 on average) were 25% off, and 100% had the right sign. So rev-vdW-DF2 missed our pass mark (0.2 eV and 25%, with differences under 50% off and 85% right in sign). Trends between faces are barely tested. No measured case had a halogen, a precursor or a large ligand, or was on Mo or a compound.", "In all 26 whole reactions that were checked against tabulated enthalpies (of metal halides, carbonyls and RuO₄), all four methods put the way from the gaseous precursor to the film too far uphill, by a mean 1.6 to 1.9 eV a molecule (47% to 57% of the mean size). Their spread doesn't show this error, and how it's shared among the steps is unknown.", "A random 75 early fragments were searched again, about three times as hard and from another seed. In rev-vdW-DF2 that found a state over 0.1 eV lower (3% of a mean formation energy) in 6 of them, by at most 0.8 eV. The larger ones among them had had about 50 to 65 starts on PET-MAD, where later ones have 112."], "first_starts_that_became_something_else_on_PET-MAD": {"AlHI* + I*": 5, "AlI2* + H*": 3}, "adsorption_energy_eV": {"reaction": "AlHI2(g) → AlHI2*", "rev-vdW-DF2": -2.3, "r²SCAN+rVV10": -2.46, "optB88-vdW": -2.36, "RPBE": -1.5, "range": "0.96 eV, 45% of their mean size (0.16 eV without RPBE)", "signs": "agree"}, "formation_energy_eV": {"reaction": "Al(solid) + 2 HI(g) → AlHI2* + 0.5 H2(g)", "rev-vdW-DF2": -3.72, "r²SCAN+rVV10": -3.91, "optB88-vdW": -4.0, "RPBE": -2.94, "range": "1.06 eV, 29% of their mean size (0.28 eV without RPBE)", "signs": "agree"}, "desorption": {"about": "Whole, by detailed balance with an ideal gas, assuming that every collision sticks with no barrier, on 15 sites a nm². It may react sooner. The adsorbate's atoms vibrate harmonically on a rigid slab, with imaginary modes and those under 50 cm⁻¹ raised to that, which understates the entropy of what is loosely bound.", "°C": [200, 300, 400], "rev-vdW-DF2_zero_point_change_on_adsorbing_eV": 0.03, "free_energy_of_adsorption_at_10_Pa_eV": {"rev-vdW-DF2": [-0.92, -0.65, -0.38], "r²SCAN+rVV10": [-1.08, -0.81, -0.54], "optB88-vdW": [-0.99, -0.71, -0.44], "RPBE": [-0.12, 0.15, 0.42]}, "log10_rate_constant_per_s": {"rev-vdW-DF2": [-6.2, -2.1, 0.8], "r²SCAN+rVV10": [-7.8, -3.5, -0.4], "optB88-vdW": [-6.8, -2.6, 0.3], "RPBE": [2.4, 5.0, 6.8], "range": [10.2, 8.5, 7.2], "range_without_RPBE": [1.6, 1.4, 1.2]}}, "in_rev-vdW-DF2": {"bonded": "Al to 1 Al and 1 Cu; H to 1 Al; I to 1 Al", "bonds_to_the_slab_Å": {"Al1–Cu(s)": [2.35], "Al1–Al(s)": [2.71], "H2–Al(s)": [1.77], "I4–Al(s)": [2.83]}, "own_bonds_Å": {"Al1–H2": 1.77, "Al1–I3": 2.52, "Al1–I4": 2.71}, "bader_charge_e": -0.41, "bader_charges_e": {"Al1": 1.86, "H2": -0.83, "I3": -0.71, "I4": -0.73}, "work_function_eV": {"clean": 4.09, "with_it": 4.63}, "d_band_centre_of_the_bonded_atoms_when_clean_eV": -3.45, "largest_move_of_a_slab_atom_Å": 0.32, "wavenumbers_cm-1": "18 22 32 50 73 98 192 256 373 600 1174 1234", "poses_and_their_eV_above_it_on_the_structures_mesh": [["Al to 1 Al and 1 Cu; H to 1 Al; I to 1 Al", 0.0], ["Al to 2 Al and 1 Cu; H to 1 Al; I to 1 Al", 0.01], ["Al to 1 Al and 1 Cu; H to 1 Al; I to 1 Al", 0.04], ["Al to 3 Al and 2 Cu; H to 1 Al; I to 1 Al (×2)", 0.04]], "structure_Å": "Al1 0.00 0.00 2.10; H2 0.51 -1.67 1.79; I3 1.41 0.78 4.04; I4 -2.59 -0.42 2.77; Al(s) 0.94 -1.55 0.08; Cu(s) -0.04 0.80 -0.11; Al(s) -2.52 0.51 0.09"}, "run_times": ["a search for a fragment's poses with the learned potential PET-MAD (119 atoms): 456 s on 16 vCPUs (AMD EPYC).", "relaxations with a learned potential, and not DFT (119 atoms): 23 s on one shared H100.", "rev-vdW-DF2 relaxation of a slab, 6 runs (115 to 119 atoms): 93 to 546 s each on 16 vCPUs (AMD EPYC, Intel Xeon).", "rev-vdW-DF2 single point on a slab, with a search for lower electronic states, 4 runs (115 to 119 atoms): 61 to 1,638 s each on 16 vCPUs (Intel Xeon).", "r²SCAN+rVV10 single point on a slab, with a search for lower electronic states, 2 runs (115 to 119 atoms): 171 to 463 s each on 16 vCPUs (AMD EPYC, Intel Xeon).", "optB88-vdW single point on a slab, with a search for lower electronic states, 2 runs (115 to 119 atoms): 134 to 266 s each on 16 vCPUs (Intel Xeon).", "RPBE single point on a slab, with a search for lower electronic states, 2 runs (115 to 119 atoms): 43 to 74 s each on 16 vCPUs (AMD EPYC).", "rev-vdW-DF2 force constants of an adsorbate by finite differences in the DFT code (119 atoms): 591 s on 16 vCPUs (AMD EPYC)."]}